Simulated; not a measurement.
{"formula": "SrMg2Ag4Zn", "space_group": "R-3m", "property": "relaxed structure and formation energy", "method": {"name": "r²SCAN", "program": "dft", "known_error": "On alloys and other crystals with few anions or none in our tests, it missed measured formation enthalpies by 0.05 eV per atom and volumes by 1.5% on average. Its competing phases and elements may have used any of our builds. Put on one zero, their energies agreed within 0.13 meV per atom in nine of ten, but about one magnetic run in fifty ended in another state."}, "notes": ["A learned potential took the relaxation's first steps, and DFT finished it. No distortion of lower symmetry was looked for, except any that an order of spins or orbitals brings, so the crystal may be unstable against one.", "The hull is built from a list of measured and predicted phases of these elements, in the same method. Most of those were relaxed by a learned potential and then loosely by DFT, which in a few left the potential's cell as it was.", "In our tests the cohesive energies of 22 transition metals missed by 0.4 eV per atom on average, and a compound carries its elements' errors in proportion.", "The states at the Fermi level are averaged over about 0.1 eV.", "A label such as Ag1 counts that element's sites, in the structure's order.", "The formation energy is relative to fcc Sr (ferromagnetic in r²SCAN, unlike the real metal; the moments lower that metal by about 8 meV per Sr atom), hcp Mg, fcc Ag and hcp Zn.", "Our list of phases has no other structure of this formula, so none was compared."], "values": {"formation_energy_eV_per_atom": -0.141, "energy_above_hull_meV_per_atom": 96, "cohesive_energy_eV_per_atom": 2.41, "band_gap_eV": 0.0, "states_at_fermi_level_per_eV_per_atom": 0.34, "unenhanced_sommerfeld_coefficient_mJ_per_K2_per_mol_of_atoms": 0.79, "density_g_per_cm3": 6.15, "volume_Å3_per_atom": 21.38, "magnetic_order": "none", "dimensions_of_bonding": 3, "is_polar": false, "nearest_neighbours_Å": {"Ag–Zn": 2.58, "Mg–Ag": 2.76, "Sr–Ag": 3.36}, "neighbours": {"Sr": "8 Ag (6 at 3.36 and 2 at 3.66 Å) and 6 Mg at 3.83 Å", "Mg": "7 Ag (3 at 2.76, 3 at 2.82 and 1 at 2.84 Å), 3 Zn at 3.26 Å and 3 Sr at 3.83 Å", "Ag1": "4 Mg (3 at 2.82 and 1 at 2.84 Å), 3 Zn at 2.84 Å, 6 Ag (3 at 3.12 and 3 at 3.29 Å) and 1 Sr at 3.66 Å", "Ag2": "1 Zn at 2.58 Å, 3 Mg at 2.76 Å, 3 Ag at 3.12 Å and 3 Sr at 3.36 Å", "Zn": "8 Ag (2 at 2.58 and 6 at 2.84 Å) [cube]"}, "lowest_mixture_of_other_formulas": [{"formula": "MgAg", "space_group": "Pm-3m", "share_of_atoms": 0.5, "formation_energy_eV_per_atom": -0.211, "structure_is_from": "the Materials Project"}, {"formula": "SrAg2", "space_group": "Imma", "share_of_atoms": 0.304, "formation_energy_eV_per_atom": -0.287, "structure_is_from": "the Materials Project"}, {"formula": "Sr4Zn51", "space_group": "R-3", "share_of_atoms": 0.109, "formation_energy_eV_per_atom": -0.219, "structure_is_from": "the Materials Project"}, {"formula": "Sr2Ag6Zn3", "space_group": "R-3c", "share_of_atoms": 0.087, "formation_energy_eV_per_atom": -0.226, "structure_is_by_analogy": true}], "energy_above_that_mixture_meV_per_atom": 96}, "structure": {"cell": {"a": 4.622, "c": 27.744}, "sites": [["Sr", "3a", 0, 0, 0], ["Mg", "6c", 0, 0, 0.2343], ["Ag", "6c", 0, 0, 0.132], ["Ag", "6c", 0, 0, 0.407], ["Zn", "3b", 0, 0, 0.5]], "relaxed_in": "r²SCAN", "before_relaxation": {"source": "a calculated one from the Alexandria database", "space_group": "R-3m", "cell": {"a": 4.635, "c": 28.242}, "sites": [["Sr", "3a", 0, 0, 0], ["Mg", "6c", 0, 0, 0.2351], ["Ag", "6c", 0, 0, 0.1331], ["Ag", "6c", 0, 0, 0.4055], ["Zn", "3b", 0, 0, 0.5]]}}, "notes_on_the_results": {"notes": ["No lower state came from starting with parallel spins."]}, "run_times": {"relaxation_and_ground_state": ["The learned potential PET-MAD, first guess at the structure, which DFT may not use (8 atoms): 16 s on 4 vCPUs (AMD EPYC).", "r²SCAN single point, 5 runs (8 atoms): from 10 s (242 k-points, spin-polarised, light settings) to 21 s (578 k-points) on 4 vCPUs (Intel Xeon), summing to 76 s.", "r²SCAN relaxation, 2 runs (8 atoms): 9 s (256 k-points, 5 steps) and 10 s (578 k-points, 4 steps) on 16 vCPUs.", "r²SCAN single point with band energies (8 atoms, 338 k-points, bands at 154 k-points): 8 s on 16 vCPUs (AMD EPYC).", "Together these used 13 vCPU-minutes."]}}